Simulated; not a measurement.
{"formula": "Eu5SiO4Cl6", "space_group": "C2/c", "property": "magnetic ground state among collinear orders", "method": {"name": "r²SCAN", "program": "dft", "known_error": "On compounds whose moments are Eu's in our tests, it told rightly whether a magnet has a net moment or is an antiferromagnet in 40 of 65, gave a net moment to 25 of the 51 antiferromagnets, and gave moments to all 6 that have no magnetic order. Its competing phases and elements may have used any of our builds. Put on one zero, their energies agreed within 0.13 meV per atom in nine of ten, but about one magnetic run in fifty ended in another state."}, "notes": ["The moments are spins alone, and a site's is that within a sphere whose radius is about 0.4 of its atom's shortest bond.", "A label such as Eu1 counts that element's sites, in the structure's order.", "r²SCAN can make the volume of a compound of divalent Eu 5% too small.", "r²SCAN puts europium's filled 4f states too high, so the real gap may be much wider than r²SCAN's."], "caution": "Some of these results are doubtful; see the notes after them.", "values": {"magnetic_order": "ferromagnetic", "kind_of_order_is_decided_in_this_method": true, "net_moment_μB_per_formula_unit": 35.0, "magnetisation_T": 1.22, "site_moments_μB": {"Eu1": 6.75, "Eu2": 6.74, "Eu3": 6.76}, "list_of_orders": [{"order": "parallel spins", "energy_meV_per_magnetic_atom": 0}, {"order": "spins opposed in none of the Eu2–Eu2 pairs at 3.78 Å, none of the Eu1–Eu2 pairs at 3.93 Å, half of the Eu3–Eu3 pairs at 4.13 Å, half at 4.19 Å, 1/4 of the Eu2–Eu3 pairs at 4.54 Å, none of the Eu1–Eu2 pairs at 5.30 Å and 1/4 of the Eu2–Eu3 pairs at 5.83 Å", "energy_meV_per_magnetic_atom": 1.2}, {"order": "spins opposed in none of the Eu2–Eu2 pairs at 3.78 Å, half of the Eu1–Eu2 pairs at 3.93 Å, none of the Eu3–Eu3 pairs at 4.13 Å, none at 4.19 Å, none of the Eu2–Eu3 pairs at 4.54 Å, half of the Eu1–Eu2 pairs at 5.30 Å and none of the Eu2–Eu3 pairs at 5.83 Å", "energy_meV_per_magnetic_atom": 1.3}]}, "structure": {"cell": {"a": 8.918, "b": 13.93, "c": 11.102, "beta": 103.41}, "sites": [["Eu", "4e", 0, 0.7004, 0.25], ["Eu", "8f", 0.054, 0.1293, 0.4812], ["Eu", "8f", 0.1519, 0.4212, 0.1316], ["Si", "4e", 0, 0.9223, 0.25], ["O", "8f", 0.0818, 0.0187, 0.8744], ["O", "8f", 0.1291, 0.1484, 0.7126], ["Cl", "4c", 0.25, 0.25, 0], ["Cl", "4e", 0, 0.2546, 0.25], ["Cl", "8f", 0.1307, 0.3507, 0.5477], ["Cl", "8f", 0.176, 0.4694, 0.8601]], "relaxed_in": "r²SCAN", "starting_structure": "a measured one from the Crystallography Open Database"}, "ground_state": {"method": "r²SCAN", "program": "dft", "energy_above_hull_meV_per_atom": 0}, "notes_on_the_results": {"notes": ["By their coarse meshes of k-points, the list's energies can be several meV off.", "The pairs that Cl bridges at over 140° are Eu–Cl–Eu at 5.83 to 6.78 Å (141 to 180°).", "This is the lowest state found from 84 collinear starts. The list's distances and energies, per Eu, are from rougher runs with fewer k-points, on the structure relaxed from parallel spins. With the full k-points, and relaxed only where that promised a gain, the best other state lies 1.2 meV per Eu higher. The list leaves out further states, from +1.3 up."]}}